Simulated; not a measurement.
{"formula": "Ba3Ga2O6", "space_group": "I4/mmm", "property": "dielectric response", "method": {"name": "r²SCAN perturbation theory, at 0 K", "program": "dft", "known_error": "In our tests against measurements, in r²SCAN, electronic permittivities of main-group and closed-shell compounds were typically 4% too high (65 crystals), and static ones under 20 were 4% off (85, mostly measured at room temperature)."}, "notes": ["In our tests on crystals that have gaps under 1.5 eV and no Pb or Bi, the electronic permittivity was up to 40% off.", "The indices and the reflectance, at normal incidence, hold well below the gap and above the vibrations, and the polarisability is by Clausius and Mossotti's relation. A single permittivity is a mean over directions, and the single index and the reflectance follow from the mean electronic permittivity. The principal indices are listed lowest first, and the birefringence is their spread.", "Tensors have x along a and y in the plane of a and b, and a Born tensor is that of the atom at its site's listed position, with a row for each direction of the field. An element's sites are numbered in the structure's order.", "The listed frequencies are harmonic, at Γ and transverse, with each degenerate set given once. Stability away from Γ wasn't calculated.", "The remaining notes are on the crystal's structure and ground state.", "The gap in r²SCAN is typically 20 to 30% too narrow, by our tests."], "values": {"static_permittivity": 18.3, "electronic_permittivity": 4.22, "ionic_permittivity": 14.1, "refractive_index": 2.05, "principal_refractive_indices": [1.979, 2.089, 2.089], "birefringence": 0.11, "reflectance_below_the_gap": 0.119, "electronic_polarisability_Å3_per_formula_unit": 21.0, "static_permittivity_tensor": [[21.0, 0, 0], [0, 21.0, 0], [0, 0, 13.0]], "electronic_permittivity_tensor": [[4.36, 0, 0], [0, 4.36, 0], [0, 0, 3.92]], "born_charges_e": [{"site": "Ba1", "mean": 2.72, "tensor": [[2.21, 0, 0], [0, 2.21, 0], [0, 0, 3.75]]}, {"site": "Ba2", "mean": 2.67, "tensor": [[2.64, 0, 0], [0, 2.64, 0], [0, 0, 2.73]]}, {"site": "Ga", "mean": 3.1, "tensor": [[3.73, 0, 0], [0, 3.73, 0], [0, 0, 1.82]]}, {"site": "O1", "mean": -2.35, "tensor": [[-2.26, 0, 0], [0, -2.26, 0], [0, 0, -2.53]]}, {"site": "O2", "mean": -2.39, "tensor": [[-3.19, 0, 0], [0, -2.03, 0], [0, 0, -1.95]]}], "infrared_active_frequencies_cm-1": [91, 149, 159, 169, 225, 268, 366, 449, 587], "permittivity_that_each_adds": [0.22, 1.54, 0.7, 0.62, 9.62, 0.38, 0.73, 0.18, 0.14], "other_optical_frequencies_cm-1": [66, 125, 154, 177, 227, 228, 262, 279, 446, 451, 599], "highest_polar_longitudinal_frequency_cm-1": 636}, "structure": {"cell": {"a": 3.962, "c": 21.65}, "sites": [["Ba", "2a", 0, 0, 0], ["Ba", "4e", 0, 0, 0.182], ["Ga", "4e", 0, 0, 0.3947], ["O", "4e", 0, 0, 0.3084], ["O", "8g", 0, 0.5, 0.0873]], "relaxed_in": "r²SCAN", "starting_structure": "a calculated one from the Open Quantum Materials Database"}, "ground_state": {"method": "r²SCAN", "program": "dft", "energy_above_hull_meV_per_atom": 80, "magnetic_order": "none"}, "notes_on_the_results": {"notes": ["Of the 14.1 that the ions add to the mean permittivity, 9.62 comes from the vibration at 225 cm⁻¹ (kinetic energy 75% O and 24% Ga) and 1.54 from that at 149 cm⁻¹ (53% Ba, 27% Ga and 20% O). The lowest vibration that adds 0.1 or more is at 91 cm⁻¹ (98% Ba), and adds 0.22. The polar vibrations' mean frequency, weighted by what each adds and taken over inverse squares, is 202 cm⁻¹.", "The lowest optical vibration's kinetic energy is 64% Ba, 25% Ga and 11% O, and the highest one's 84% O and 15% Ga.", "The structure's symmetry forbids piezoelectricity."]}, "run_times": {"this_property": ["r²SCAN DFPT Γ-point phonons, permittivity and Born charges with their ground state (11 atoms, 100 k-points, further k-points of its own for the field's response): 22 s on 16 vCPUs (AMD EPYC)."]}}